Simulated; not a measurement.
{"formula": "Pb2V2O5(SeO3)2", "space_group": "P-1", "property": "the band gap in the modified Becke–Johnson potential, a semilocal stand-in for a hybrid", "method": {"name": "the mBJ potential, starting from the crystal as relaxed in r²SCAN", "program": "VASP 6.6.1", "run_in": "mBJ", "in_general": "Tran and Blaha's potential (2009) is made for gaps. It is self-consistent on the ground state's structure and magnetic order, without spin–orbit coupling. In our tests against measured gaps, it erred by 0.2 eV without bias for 29 common s–p semiconductors, where r²SCAN was 0.55 too low. mBJ averaged 0.7 too low for wide-gap insulators, 0.4 for empty d shells and 1.3 for copper(I). Open d shells can be far off. VASP gives the potential and its levels, and our own scripts find the band edges.", "caveats": ["The authors of mBJ fitted its two parameters to the measured band gaps of 23 solids, and this crystal may have been among them."]}, "values": {"band_gap_in_mBJ_in_eV": 2.8, "excess_of_the_least_direct_gap_over_the_band_gap_in_mBJ_in_eV": 0.03}, "structure": {"cell": {"a": 6.864, "b": 7.191, "c": 9.865, "alpha": 96.62, "beta": 93.55, "gamma": 95.54}, "sites": [["Pb", "2i", 0.1308, 0.4494, 0.2516], ["Pb", "2i", 0.1761, 0.1435, 0.8937], ["V", "2i", 0.333, 0.9433, 0.2474], ["V", "2i", 0.3403, 0.8387, 0.5507], ["Se", "2i", 0.3347, 0.661, 0.9525], ["Se", "2i", 0.3407, 0.4032, 0.5993], ["O", "2i", 0.119, 0.75, 0.9224], ["O", "2i", 0.1204, 0.7327, 0.532], ["O", "2i", 0.1345, 0.7827, 0.2253], ["O", "2i", 0.23, 0.3945, 0.7458], ["O", "2i", 0.2575, 0.1216, 0.1764], ["O", "2i", 0.2659, 0.471, 0.0364], ["O", "2i", 0.3328, 0.0226, 0.4328], ["O", "2i", 0.3666, 0.9745, 0.7078], ["O", "2i", 0.4472, 0.7008, 0.3709], ["O", "2i", 0.4512, 0.819, 0.0893], ["O", "2i", 0.4609, 0.6306, 0.6261]], "relaxed_in": "r²SCAN", "starting_structure": "a measured one from the Crystallography Open Database"}, "notes_on_the_results": {"notes": ["Band gap in mBJ, by VASP, on the structure that r²SCAN gave: 2.80 eV, indirect, from a point near k = (0.34, 0.13, −0.47) to a point near k = (0.43, 0.39, −0.56). At their nearest, the two edges' k-points lie 0.25 Å⁻¹ apart. The least direct gap is 2.83 eV, at a point near k = (−0.54, 0.31, 0.43). Here k is in the reciprocal axes of the conventional cell.", "The potential's strength c, which follows from the cell's mean of |∇ρ|/ρ, is 1.42. Becke and Johnson's own potential has c = 1.", "Band gap in r²SCAN itself, by our DFT code in the ground state: 2.65 eV, indirect, from a point near k = (0.34, 0.11, −0.43) to a point near k = (−0.44, 0.37, 0.36)."]}, "run_times": {"this_calculation": ["VASP, mBJ ground state and band-edge search (34 atoms, 24 k-points): 31 min on 16 vCPUs (AMD EPYC)."]}}